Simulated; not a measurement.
{"formula": "La4Te2S3", "space_group": "Cmce", "property": "band gap", "method": {"name": "HSE06, without phonons or spin–orbit coupling, but for the values that name the coupling", "program": "dft", "known_error": "In our tests HSE06 closed several narrow gaps, of up to 0.3 eV, and an optical one of 0.75 eV. A zero can also be false where the real crystal has a lower symmetry."}, "notes": ["The calculation keeps the crystal's symmetry, so it could miss a gap that needs orbitals or charges to order, or atoms to pair."], "values": {"band_gap_eV": 0.0, "band_gap_with_spin_orbit_eV": 0.0}, "structure": {"cell": {"a": 7.804, "b": 16.32, "c": 7.871}, "sites": [["La", "8e", 0.25, 0.0348, 0.25], ["La", "8f", 0, 0.1993, 0.9569], ["Te", "8f", 0, 0.1069, 0.5776], ["S", "4a", 0, 0, 0], ["S", "8e", 0.25, 0.2115, 0.25]], "relaxed_in": "r²SCAN+rVV10", "starting_structure": "a calculated one from the Alexandria database"}, "ground_state": {"method": "r²SCAN+rVV10", "program": "dft", "energy_above_hull_meV_per_atom": 86, "band_gap_eV": 0.0, "band_gap_with_spin_orbit_eV": 0.0, "magnetic_order": "none"}, "notes_on_the_results": {"notes": ["The valence and conduction bands overlap, by at least 0.34 eV.", "When HSE06 is made self-consistent with spin–orbit coupling, any gap is still under 0.05 eV."]}, "run_times": {"this_property": ["HSE06 single point with band energies (18 atoms, 36 k-points, bands at 8 k-points): 21 s on 32 vCPUs (AMD EPYC).", "HSE06+SOC single point with band energies (18 atoms, 36 k-points, bands at 2 k-points): 4.7 min on 16 vCPUs (AMD EPYC).", "Together these used 86 vCPU-minutes."]}}